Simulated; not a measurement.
{"formula": "(NH4)4P2O7", "space_group": "C2/c", "property": "effective masses", "method": {"name": "r²SCAN+rVV10 without spin–orbit coupling or phonons, as the bare bands' conductivity masses, averaged over each edge's carriers at 300 K", "program": "The DFT code and BoltzTraP2 26.3.1"}, "notes": ["A carrier's mass is the harmonic mean over directions.", "The distance to the next band is the least at one k-point, among the states within 0.1 eV of the edge.", "Values are capped at 50 mₑ. A heavier mass is only rough, and the interpolation's noise can make it far too light.", "Coordinates of k are in the reciprocal axes of the conventional cell.", "The remaining notes are on the crystal's structure and ground state.", "In a crystal of molecules, the gap in r²SCAN+rVV10 was typically 35 to 45% narrower than by G₀W₀ in our tests."], "caution": "Some of these results are doubtful; see the notes after them.", "values": {"electron_mass_mₑ": 0.53, "electron_masses_by_direction_mₑ": {"at 7° from the normal to the ab plane": 0.52, "at 7° from a": 0.53, "along b": 0.54}, "electron_density_of_states_mass_mₑ": 0.52, "effective_density_of_conduction_states_at_300_K_per_cm3": 9.5e+18, "conduction_bottom_at": "Γ", "distance_to_the_next_conduction_band_eV": 0.81, "hole_mass_mₑ": 20, "hole_masses_by_direction_mₑ": {"along b": 10, "along a": 21, "normal to the ab plane": "over 50"}, "hole_density_of_states_mass_mₑ": 22, "effective_density_of_valence_states_at_300_K_per_cm3": 2.6e+21, "valence_top_at": "near k = (0, 0.64, 0)", "distance_to_the_next_valence_band_eV": 0.0}, "structure": {"cell": {"a": 11.664, "b": 6.467, "c": 13.618, "beta": 104.81}, "sites": [["N", "8f", 0.07, 0.1816, 0.1011], ["N", "8f", 0.233, 0.3657, 0.621], ["H", "8f", 0.0164, 0.2943, 0.1188], ["H", "8f", 0.0388, 0.0372, 0.1167], ["H", "8f", 0.0597, 0.1914, 0.0226], ["H", "8f", 0.1589, 0.2006, 0.1389], ["H", "8f", 0.1861, 0.3179, 0.6716], ["H", "8f", 0.179, 0.4006, 0.55], ["H", "8f", 0.2101, 0.2541, 0.3872], ["H", "8f", 0.2214, 0.0005, 0.3499], ["P", "8f", 0.0922, 0.3557, 0.8477], ["O", "4e", 0, 0.5385, 0.25], ["O", "8f", 0.0238, 0.1992, 0.8933], ["O", "8f", 0.1311, 0.4579, 0.4164], ["O", "8f", 0.1904, 0.2585, 0.8082]], "relaxed_in": "r²SCAN+rVV10", "starting_structure": "a measured one from the Crystallography Open Database"}, "ground_state": {"method": "r²SCAN+rVV10", "program": "dft", "energy_above_hull_meV_per_atom": 0, "magnetic_order": "none"}, "notes_on_the_results": {"notes": ["Holes, whose edge lies at a point near k = (0, 0.64, 0): 10.4 mₑ along b, 21.2 along a and 220 normal to the ab plane, with a harmonic mean of 20.3. Their density-of-states mass, with all bands and valleys, is 21.8 mₑ. At the edge's own wavevector, the next band lies 0.02 eV lower. Among the states within 0.1 eV of the edge, that vertical distance falls to zero."], "on_the_method": {"known_error": "We have no test on crystals of molecules or on bands as narrow as its holes', whose masses depend strongly on the functional, and whose real carriers often hop as small polarons."}}, "run_times": {"this_property": ["r²SCAN+rVV10 single point with band energies, 7 runs (58 atoms, 24 k-points): from 7 s (bands at 1 k-point) to 38 s (bands at 320 k-points) on 16 vCPUs (AMD EPYC), summing to 2.6 min.", "BoltzTraP2, band interpolation and Boltzmann transport (58 atoms, 8 bands, 429 irreducible k-points): 21 s on 4 vCPUs (AMD EPYC).", "Together these used 43 vCPU-minutes."]}}